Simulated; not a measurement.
{"series": "A free film of cubic (fluorite, Fm-3m) CeO2 with (111) faces, 5 layers of cations thick, at its crystal's own lattice, with n × (H2O taken up) on each face of the cell", "what_changes": "the number n", "about": "These values are gathered from the members' own records, and the series may have further members that aren't given here. A pair of members is compared in the methods that have both. The methods disagree on it if two put it in opposite orders, each by more than any stated margin, and it's otherwise too close to tell if one is within that margin. Signs are counted likewise. A percentage is null where the mean size is within the margin. Agreement between methods doesn't show that they're right.", "quantities": [{"quantity": "the mean surface energy of its two faces, against free H2O at 0 K, in J/m²", "methods_and_checks": ["Single points, in VASP unless another code is named, on r²SCAN+rVV10 structures that the learned potential PET-MAD searched, at 0 K with static nuclei. One-shot HSE06 is HSE06's energy and levels on r²SCAN+rVV10's orbitals, without self-consistency. r²SCAN+rVV10's adsorption energies of water, with no vibrations, against 10 heats measured on oxides' powders: 39% off on average (our mark is 25%), and 10 are too large in size; the changes between them are 59% off (mark 50%), and 26 of 33 go the right way. This missed our marks. r²SCAN+rVV10's adsorption energies of water and ammonia, with no vibrations, against 6 from thermal desorption off single faces of TiO2 and MgO: 24% off on average (our mark is 25%), and 5 are too large in size; the changes between them are 40% off (mark 50%), and 6 of 6 go the right way. This met our marks. r²SCAN+rVV10's surface energies with water, against 7 measured on powders: 62% off on average (our mark is 25%), and 0 are too large in size; the changes between them are 92% off (mark 50%), and 13 of 17 go the right way. This missed our marks. A search with twice the effort, from another seed, found a lower form, by over 0.02 J/m², in 3 of 34 films with an ending or moved ions that keep their phase. The largest gain was 0.09 J/m², or 8% of their mean surface energy. The records give the forms so found, but a film with no such start may have missed as much."], "members": [{"member": "n = 1", "r²SCAN+rVV10": 0.832, "r²SCAN": 0.654, "PBEsol": 0.634, "LDA": 0.744, "one-shot HSE06": 0.648}, {"member": "n = 3", "r²SCAN+rVV10": 0.294, "r²SCAN": 0.199, "PBEsol": 0.183, "LDA": 0.077, "one-shot HSE06": 0.242}, {"member": "n = 5", "note": "Some of its molecules are on no cation, and its levels depend on how those are turned, so they aren't compared.", "r²SCAN+rVV10": -0.297, "r²SCAN": -0.309, "PBEsol": -0.369, "LDA": -0.722, "one-shot HSE06": -0.18}, {"member": "n = 7", "note": "Some of its molecules are on no cation, and its levels depend on how those are turned, so they aren't compared.", "r²SCAN+rVV10": -0.748, "r²SCAN": -0.698, "PBEsol": -0.816, "LDA": -1.369, "one-shot HSE06": -0.528}], "agreement": {"margin": 0.02, "all methods": {"on_each_member's_sign": {"agree": 4, "disagree": 0}, "on_each_pair's_order": {"agree": 6, "disagree": 0}}, "r²SCAN against r²SCAN+rVV10": {"on_each_member's_sign": {"agree": 4, "disagree": 0}, "on_each_pair's_order": {"agree": 6, "disagree": 0}, "mean_difference": -0.0587, "mean_absolute_difference_as_percent_of_the_mean_size": 15.4, "mean_absolute_difference_in_changes_between_members_as_percent_of_their_mean_size": 14.4}, "PBEsol against r²SCAN+rVV10": {"on_each_member's_sign": {"agree": 4, "disagree": 0}, "on_each_pair's_order": {"agree": 6, "disagree": 0}, "mean_difference": -0.112, "mean_absolute_difference_as_percent_of_the_mean_size": 20.7, "mean_absolute_difference_in_changes_between_members_as_percent_of_their_mean_size": 8.0}, "LDA against r²SCAN+rVV10": {"on_each_member's_sign": {"agree": 4, "disagree": 0}, "on_each_pair's_order": {"agree": 6, "disagree": 0}, "mean_difference": -0.338, "mean_absolute_difference_as_percent_of_the_mean_size": 62.2, "mean_absolute_difference_in_changes_between_members_as_percent_of_their_mean_size": 33.9}, "one-shot HSE06 against r²SCAN+rVV10": {"on_each_member's_sign": {"agree": 4, "disagree": 0}, "on_each_pair's_order": {"agree": 6, "disagree": 0}, "mean_difference": 0.0253, "mean_absolute_difference_as_percent_of_the_mean_size": 26.4, "mean_absolute_difference_in_changes_between_members_as_percent_of_their_mean_size": 25.9}}}, {"quantity": "the film's energy over the compound's usual crystal, against free H2O at 0 K, in meV per cation", "methods_and_checks": ["Single points, in VASP unless another code is named, on r²SCAN+rVV10 structures that the learned potential PET-MAD searched, at 0 K with static nuclei. One-shot HSE06 is HSE06's energy and levels on r²SCAN+rVV10's orbitals, without self-consistency. r²SCAN+rVV10's adsorption energies of water, with no vibrations, against 10 heats measured on oxides' powders: 39% off on average (our mark is 25%), and 10 are too large in size; the changes between them are 59% off (mark 50%), and 26 of 33 go the right way. This missed our marks. r²SCAN+rVV10's adsorption energies of water and ammonia, with no vibrations, against 6 from thermal desorption off single faces of TiO2 and MgO: 24% off on average (our mark is 25%), and 5 are too large in size; the changes between them are 40% off (mark 50%), and 6 of 6 go the right way. This met our marks. r²SCAN+rVV10's surface energies with water, against 7 measured on powders: 62% off on average (our mark is 25%), and 0 are too large in size; the changes between them are 92% off (mark 50%), and 13 of 17 go the right way. This missed our marks. A search with twice the effort, from another seed, found a lower form, by over 0.02 J/m², in 3 of 34 films with an ending or moved ions that keep their phase. The largest gain was 0.09 J/m², or 8% of their mean surface energy. The records give the forms so found, but a film with no such start may have missed as much."], "members": [{"member": "n = 1", "r²SCAN+rVV10": 265.0, "r²SCAN": 208.1, "PBEsol": 201.8, "LDA": 236.9, "one-shot HSE06": 206.4}, {"member": "n = 3", "r²SCAN+rVV10": 93.7, "r²SCAN": 63.3, "PBEsol": 58.2, "LDA": 24.4, "one-shot HSE06": 77.2}, {"member": "n = 5", "note": "Some of its molecules are on no cation, and its levels depend on how those are turned, so they aren't compared.", "r²SCAN+rVV10": -94.7, "r²SCAN": -98.4, "PBEsol": -117.5, "LDA": -229.7, "one-shot HSE06": -57.3}, {"member": "n = 7", "note": "Some of its molecules are on no cation, and its levels depend on how those are turned, so they aren't compared.", "r²SCAN+rVV10": -238.1, "r²SCAN": -222.3, "PBEsol": -259.6, "LDA": -435.9, "one-shot HSE06": -168.1}], "agreement": {"margin": 3.0, "all methods": {"on_each_member's_sign": {"agree": 4, "disagree": 0}, "on_each_pair's_order": {"agree": 6, "disagree": 0}}, "r²SCAN against r²SCAN+rVV10": {"on_each_member's_sign": {"agree": 4, "disagree": 0}, "on_each_pair's_order": {"agree": 6, "disagree": 0}, "mean_difference": -18.8, "mean_absolute_difference_as_percent_of_the_mean_size": 15.4, "mean_absolute_difference_in_changes_between_members_as_percent_of_their_mean_size": 14.4}, "PBEsol against r²SCAN+rVV10": {"on_each_member's_sign": {"agree": 4, "disagree": 0}, "on_each_pair's_order": {"agree": 6, "disagree": 0}, "mean_difference": -35.8, "mean_absolute_difference_as_percent_of_the_mean_size": 20.7, "mean_absolute_difference_in_changes_between_members_as_percent_of_their_mean_size": 8.1}, "LDA against r²SCAN+rVV10": {"on_each_member's_sign": {"agree": 4, "disagree": 0}, "on_each_pair's_order": {"agree": 6, "disagree": 0}, "mean_difference": -108.0, "mean_absolute_difference_as_percent_of_the_mean_size": 62.2, "mean_absolute_difference_in_changes_between_members_as_percent_of_their_mean_size": 33.9}, "one-shot HSE06 against r²SCAN+rVV10": {"on_each_member's_sign": {"agree": 4, "disagree": 0}, "on_each_pair's_order": {"agree": 6, "disagree": 0}, "mean_difference": 8.08, "mean_absolute_difference_as_percent_of_the_mean_size": 26.4, "mean_absolute_difference_in_changes_between_members_as_percent_of_their_mean_size": 25.9}}}, {"quantity": "the film's gap, in eV", "methods_and_checks": ["Single points, in VASP unless another code is named, on r²SCAN+rVV10 structures that the learned potential PET-MAD searched, at 0 K with static nuclei. One-shot HSE06 is HSE06's energy and levels on r²SCAN+rVV10's orbitals, without self-consistency. The crystals' ionisation energies in HSE06, one-shot or self-consistent, against 9 from photoemission on oxides and GaN: 7% off on average (our mark is 10%), and 3 are too large in size; the changes between them are 71% off (mark 50%), and 24 of 27 go the right way. This missed our marks. A search with twice the effort, from another seed, found a lower form, by over 0.02 J/m², in 3 of 34 films with an ending or moved ions that keep their phase. The largest gain was 0.09 J/m², or 8% of their mean surface energy. The records give the forms so found, but a film with no such start may have missed as much. With hydrogen on the faces, the levels depend on which of several nearly tied arrangements is lowest. In 33 of our first 94 watered films with several forms, those within 0.1 eV of each other differed by over 0.5 eV in the vacuum's step, and by up to 1.9 eV, or 30% of an ionisation energy. One-shot gaps are wider than self-consistent ones by 10% in TiO2, 32% in CeO2, and within 5% of them in our other compounds that had both."], "members": [{"member": "n = 1", "r²SCAN+rVV10": 2.13, "one-shot HSE06": 4.42}, {"member": "n = 3", "r²SCAN+rVV10": 2.1, "one-shot HSE06": 4.4}, {"member": "n = 5", "note": "Some of its molecules are on no cation, and its levels depend on how those are turned, so they aren't compared."}, {"member": "n = 7", "note": "Some of its molecules are on no cation, and its levels depend on how those are turned, so they aren't compared."}], "agreement": {"margin": 0.05, "one-shot HSE06 against r²SCAN+rVV10": {"on_each_member's_sign": {"agree": 2, "disagree": 0}, "on_each_pair's_order": {"agree": 0, "disagree": 0, "too_close_to_tell": 1}, "mean_difference": 2.29, "mean_absolute_difference_as_percent_of_the_mean_size": 108.5, "mean_absolute_difference_in_changes_between_members_as_percent_of_their_mean_size": null}}}, {"quantity": "the crystal's ionisation energy through the film's faces, as their mean, in eV", "methods_and_checks": ["Single points, in VASP unless another code is named, on r²SCAN+rVV10 structures that the learned potential PET-MAD searched, at 0 K with static nuclei. One-shot HSE06 is HSE06's energy and levels on r²SCAN+rVV10's orbitals, without self-consistency. The crystals' ionisation energies in HSE06, one-shot or self-consistent, against 9 from photoemission on oxides and GaN: 7% off on average (our mark is 10%), and 3 are too large in size; the changes between them are 71% off (mark 50%), and 24 of 27 go the right way. This missed our marks. A search with twice the effort, from another seed, found a lower form, by over 0.02 J/m², in 3 of 34 films with an ending or moved ions that keep their phase. The largest gain was 0.09 J/m², or 8% of their mean surface energy. The records give the forms so found, but a film with no such start may have missed as much. With hydrogen on the faces, the levels depend on which of several nearly tied arrangements is lowest. In 33 of our first 94 watered films with several forms, those within 0.1 eV of each other differed by over 0.5 eV in the vacuum's step, and by up to 1.9 eV, or 30% of an ionisation energy. One-shot gaps are wider than self-consistent ones by 10% in TiO2, 32% in CeO2, and within 5% of them in our other compounds that had both."], "members": [{"member": "n = 1", "r²SCAN+rVV10": 6.72, "one-shot HSE06": 7.27}, {"member": "n = 3", "r²SCAN+rVV10": 6.41, "one-shot HSE06": 6.95}, {"member": "n = 5", "note": "Some of its molecules are on no cation, and its levels depend on how those are turned, so they aren't compared."}, {"member": "n = 7", "note": "Some of its molecules are on no cation, and its levels depend on how those are turned, so they aren't compared."}], "agreement": {"margin": 0.05, "one-shot HSE06 against r²SCAN+rVV10": {"on_each_member's_sign": {"agree": 2, "disagree": 0}, "on_each_pair's_order": {"agree": 1, "disagree": 0}, "mean_difference": 0.545, "mean_absolute_difference_as_percent_of_the_mean_size": 8.3, "mean_absolute_difference_in_changes_between_members_as_percent_of_their_mean_size": 3.2}}}, {"quantity": "the energy of the change from the bare film, against free H2O at 0 K, in eV for each (H2O taken up)", "methods_and_checks": ["Single points, in VASP unless another code is named, on r²SCAN+rVV10 structures that the learned potential PET-MAD searched, at 0 K with static nuclei. One-shot HSE06 is HSE06's energy and levels on r²SCAN+rVV10's orbitals, without self-consistency. r²SCAN+rVV10's adsorption energies of water, with no vibrations, against 10 heats measured on oxides' powders: 39% off on average (our mark is 25%), and 10 are too large in size; the changes between them are 59% off (mark 50%), and 26 of 33 go the right way. This missed our marks. r²SCAN+rVV10's adsorption energies of water and ammonia, with no vibrations, against 6 from thermal desorption off single faces of TiO2 and MgO: 24% off on average (our mark is 25%), and 5 are too large in size; the changes between them are 40% off (mark 50%), and 6 of 6 go the right way. This met our marks. r²SCAN+rVV10's surface energies with water, against 7 measured on powders: 62% off on average (our mark is 25%), and 0 are too large in size; the changes between them are 92% off (mark 50%), and 13 of 17 go the right way. This missed our marks. A search with twice the effort, from another seed, found a lower form, by over 0.02 J/m², in 3 of 34 films with an ending or moved ions that keep their phase. The largest gain was 0.09 J/m², or 8% of their mean surface energy. The records give the forms so found, but a film with no such start may have missed as much."], "members": [{"member": "n = 1", "r²SCAN+rVV10": -0.709, "r²SCAN": -0.602, "PBEsol": -0.614, "LDA": -0.876, "one-shot HSE06": -0.492}, {"member": "n = 3", "r²SCAN+rVV10": -0.808, "r²SCAN": -0.683, "PBEsol": -0.683, "LDA": -1.0, "one-shot HSE06": -0.595}, {"member": "n = 5", "note": "Some of its molecules are on no cation, and its levels depend on how those are turned, so they aren't compared.", "r²SCAN+rVV10": -0.861, "r²SCAN": -0.733, "PBEsol": -0.761, "LDA": -1.108, "one-shot HSE06": -0.626}, {"member": "n = 7", "note": "Some of its molecules are on no cation, and its levels depend on how those are turned, so they aren't compared.", "r²SCAN+rVV10": -0.82, "r²SCAN": -0.701, "PBEsol": -0.747, "LDA": -1.086, "one-shot HSE06": -0.605}], "agreement": {"margin": 0.03, "all methods": {"on_each_member's_sign": {"agree": 4, "disagree": 0}, "on_each_pair's_order": {"agree": 4, "disagree": 0, "too_close_to_tell": 2}}, "r²SCAN against r²SCAN+rVV10": {"on_each_member's_sign": {"agree": 4, "disagree": 0}, "on_each_pair's_order": {"agree": 5, "disagree": 0, "too_close_to_tell": 1}, "mean_difference": 0.12, "mean_absolute_difference_as_percent_of_the_mean_size": 15.0, "mean_absolute_difference_in_changes_between_members_as_percent_of_their_mean_size": 14.7}, "PBEsol against r²SCAN+rVV10": {"on_each_member's_sign": {"agree": 4, "disagree": 0}, "on_each_pair's_order": {"agree": 4, "disagree": 0, "too_close_to_tell": 2}, "mean_difference": 0.0982, "mean_absolute_difference_as_percent_of_the_mean_size": 12.3, "mean_absolute_difference_in_changes_between_members_as_percent_of_their_mean_size": 34.4}, "LDA against r²SCAN+rVV10": {"on_each_member's_sign": {"agree": 4, "disagree": 0}, "on_each_pair's_order": {"agree": 4, "disagree": 0, "too_close_to_tell": 2}, "mean_difference": -0.218, "mean_absolute_difference_as_percent_of_the_mean_size": 27.3, "mean_absolute_difference_in_changes_between_members_as_percent_of_their_mean_size": 75.2}, "one-shot HSE06 against r²SCAN+rVV10": {"on_each_member's_sign": {"agree": 4, "disagree": 0}, "on_each_pair's_order": {"agree": 4, "disagree": 0, "too_close_to_tell": 2}, "mean_difference": 0.22, "mean_absolute_difference_as_percent_of_the_mean_size": 27.5, "mean_absolute_difference_in_changes_between_members_as_percent_of_their_mean_size": 14.5}}}, {"quantity": "the mean surface stress, in N/m", "methods_and_checks": ["Single points, in VASP unless another code is named, on r²SCAN+rVV10 structures that the learned potential PET-MAD searched, at 0 K with static nuclei. One-shot HSE06 is HSE06's energy and levels on r²SCAN+rVV10's orbitals, without self-consistency. It hasn't been checked against measurements. A search with twice the effort, from another seed, found a lower form, by over 0.02 J/m², in 3 of 34 films with an ending or moved ions that keep their phase. The largest gain was 0.09 J/m², or 8% of their mean surface energy. The records give the forms so found, but a film with no such start may have missed as much."], "members": [{"member": "n = 1", "r²SCAN+rVV10": 3.28}, {"member": "n = 3", "r²SCAN+rVV10": 1.11}, {"member": "n = 5", "note": "Some of its molecules are on no cation, and its levels depend on how those are turned, so they aren't compared.", "r²SCAN+rVV10": 0.49}, {"member": "n = 7", "note": "Some of its molecules are on no cation, and its levels depend on how those are turned, so they aren't compared.", "r²SCAN+rVV10": -0.3}]}]}